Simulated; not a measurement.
{"formula": "CrSe2", "space_group": "P6_3/mmc", "property": "electric field gradients and quadrupole couplings", "method": {"name": "r²SCAN+rVV10", "program": "dft", "known_error": "In our tests on 74 crystals, none a known magnet or with a U, 83 quadrupole couplings lay typically 10% from the measured ones, but small ones can be far off, and in four salts with nearly degenerate d orbitals Fe's Mössbauer splittings were mostly 1.6 to 3 times too large."}, "notes": ["The gradients are for atoms at rest. Vzz is the tensor's principal value of largest size. A coupling is the size of eQVzz/h, for the isotope's tabulated quadrupole moment Q (Stone, IAEA, INDC(NDS)-0833, 2021).", "The gradients are those of the magnetic state, whose order, uneven filling of the orbitals or slight distortion can give a site a gradient or an asymmetry that the structure's symmetry forbids. Where it makes a site's atoms differ, the largest is given. An NQR line leaves out the hyperfine field of that order, which would split it.", "The remaining notes are on the crystal's structure and ground state.", "Without a U, the gap in r²SCAN+rVV10 of a compound with moments on an open d shell can be several times too narrow.", "r²SCAN+rVV10 can choose the wrong magnetic order, or give one to a crystal that really has none."], "caution": "The crystal's structure or ground state is in some doubt; see the notes after the results.", "structure": {"cell": {"a": 3.304, "c": 12.893}, "sites": [["Cr", "2b", 0, 0, 0.25], ["Se", "4f", "1/3", "2/3", 0.1284]], "relaxed_in": "r²SCAN+rVV10", "starting_structure": "a calculated one from the Alexandria database"}, "values": {"sites": {"Cr": {"Vzz_1e21_V_per_m2": -4.32, "asymmetry": 0.71, "Vzz_axis": "along c", "isotope": "53Cr", "quadrupole_coupling_size_MHz": 15.7, "highest_NQR_line_MHz": 8.47}, "Se": {"Vzz_1e21_V_per_m2": -12.3, "asymmetry": 0.15}}}, "ground_state": {"method": "r²SCAN+rVV10", "program": "dft", "energy_above_hull_meV_per_atom": 153, "magnetic_order": "antiferromagnetic"}, "notes_on_the_results": {"notes": ["By Löwdin's projections, Cr's d orbitals hold 4.98 electrons, and dxy + dx²−y² − (dxz + dyz)/2 − dz² is −0.06, with z along the axis of Vzz. These counts move charge from anions to cations, so they compare only between sites with like neighbours, and to about 0.03 electron. A positive imbalance makes Vzz more positive, but uneven p orbitals, which aren't counted, often outweigh it.", "The remaining notes are on the crystal's structure and ground state.", "Another structure of this formula, one from the Materials Project in space group P-3m1, lies 110 meV per atom below the crystal.", "A non-collinear magnetic order, of which none was calculated, is likely to be lower.", "In its magnetic order, a distortion strains the crystal by up to 0.8% and shifts atoms by up to 0.01 Å, which is averaged out in the structure that is given."]}, "run_times": {"this_property": ["r²SCAN+rVV10 single point with electric field gradients (24 atoms, 320 k-points, spin-polarised): 64 s on 16 vCPUs (AMD EPYC).", "r²SCAN+rVV10 single point (24 atoms, 320 k-points, spin-polarised): 1.9 min on 16 vCPUs (AMD EPYC).", "Together these used 47 vCPU-minutes."]}}